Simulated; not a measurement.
{"formula": "Ba2LaRhO6", "space_group": "Fm-3m", "property": "electric field gradients and quadrupole couplings", "method": {"name": "r²SCAN", "program": "dft", "known_error": "In our tests on 74 crystals, none a known magnet or with a U, 83 quadrupole couplings lay typically 10% from the measured ones, but small ones can be far off, and in four salts with nearly degenerate d orbitals Fe's Mössbauer splittings were mostly 1.6 to 3 times too large."}, "notes": ["The gradients are for atoms at rest. Vzz is the tensor's principal value of largest size. A coupling is the size of eQVzz/h, for the isotope's tabulated quadrupole moment Q (Stone, IAEA, INDC(NDS)-0833, 2021).", "The gradients are those of the magnetic state, whose order, uneven filling of the orbitals or slight distortion can give a site a gradient or an asymmetry that the structure's symmetry forbids. Where it makes a site's atoms differ, the largest is given. An NQR line leaves out the hyperfine field of that order, which would split it.", "The remaining notes are on the crystal's structure and ground state.", "Without a U, r²SCAN can turn an insulating oxide or halide with moments into a metal.", "r²SCAN can give a metal moments that are too large, or that the real one lacks, and can choose the wrong order."], "caution": "The crystal's structure or ground state is in some doubt; see the notes after the results.", "structure": {"cell": {"a": 8.556}, "sites": [["Ba", "8c", 0.25, 0.25, 0.25], ["La", "4a", 0, 0, 0], ["Rh", "4b", 0.5, 0.5, 0.5], ["O", "24e", 0.272, 0, 0]], "relaxed_in": "r²SCAN", "starting_structure": "a calculated one from the Alexandria database"}, "values": {"sites": {"Ba": {"Vzz_1e21_V_per_m2": 0.0}, "La": {"Vzz_1e21_V_per_m2": 0.0}, "Rh": {"Vzz_1e21_V_per_m2": 0.0}, "O": {"Vzz_1e21_V_per_m2": 5.83, "asymmetry": 0.0, "Vzz_axis": "along ⟨100⟩ (towards a neighbouring Rh)", "isotope": "17O", "quadrupole_coupling_size_MHz": 3.61, "highest_NQR_line_MHz": 1.08}}}, "ground_state": {"method": "r²SCAN", "program": "dft", "energy_above_hull_meV_per_atom": 0, "magnetic_order": "ferromagnetic"}, "notes_on_the_results": {"notes": ["Among the atoms of O, Vzz lies along 3 different directions.", "By Löwdin's projections, O's p orbital along the axis of Vzz holds 1.52 electrons, and the two across it 1.69 each on average. These counts move charge from anions to cations, so they compare only between sites with like neighbours, and to about 0.03 electron. In our tests an imbalance of under 0.2 electron followed the gradient poorly.", "The remaining notes are on the crystal's structure and ground state.", "The Rh ions lie on a symmetry axis and, by a rough count from the net moment, may have their d level partly filled. Uniform strains that split it led to no clearly lower state, but no run started from a Jahn–Teller distortion that alternates from ion to ion. So r²SCAN could have missed a gap that needs such a distortion, or an order of the orbitals or charges.", "The ground state leaves out spin–orbit coupling, which is strong on Rh, and can change or remove the moments, and with them the order and any gap."]}, "run_times": {"this_property": ["r²SCAN single point with electric field gradients, 2 runs (10 atoms, spin-polarised): 16 s (11×11×11 k-mesh) and 31 s (14×14×14 k-mesh) on 16 vCPUs (AMD EPYC).", "r²SCAN single point (10 atoms, 8×8×8 k-mesh, spin-polarised): 21 s on 4 vCPUs (AMD EPYC).", "Together these used 14 vCPU-minutes."]}}